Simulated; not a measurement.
{"formula": "SrGa2Te2Se2", "space_group": "Cccm", "property": "lattice thermal conductivity", "of": {"temperature_K": 300}, "method": {"name": "the phonons' Boltzmann equation with three-phonon, four-phonon and isotope scattering, and wave-like tunnelling between branches, on forces from r²SCAN+rVV10", "program": "The DFT code, phono3py 4.13 and FourPhonon 1.3, with our own scripts for the force constants", "known_error": "In our test of r²SCAN near 300 K on 44 crystals that are bonded in three dimensions, it lay typically 13% above single crystals' measured values and 50% above polycrystals', and one in ten was off by a factor of 2."}, "notes": ["Te and Se are ordered here on sites with like surroundings, over which a real sample may mix them at random. The conductivity is the ordered model's. Scattering by disorder is left out, so the disordered alloy's may be several times lower, above all where it mixes unlike masses.", "The conductivity is a mean over directions, for the perfect lattice as it is at 0 K, whether or not that survives to this temperature.", "The force constants were fitted to the forces in 100 randomly displaced supercells, with Born charges found by perturbation theory with r²SCAN.", "The strongest bonds set the cubic forces' share, which says little of a loosely held atom.", "The carriers' medians are weighted by the heat that each mode carries, and that of the free path needn't be the product of the other two. These medians follow whichever modes still carry the heat, so more scattering can raise them.", "The carriers' speed along a direction is only its part that way, and the figures that name no direction are of the mean.", "Branches are counted from the lowest at each wavevector.", "The phonons' mesh has 550 wavevectors, and a listed mode's share of the heat is that of all its equivalent wavevectors together. The modes nearest Γ also stand for the longer waves that the mesh misses, so their shares, and those of the lowest frequencies, depend on the mesh.", "Tunnelling between branches is in the conductivity, and is left out of the shares of the heat and of the medians.", "Wavevectors q are in the reciprocal axes of the conventional cell.", "The values leave out spin–orbit coupling.", "The remaining notes are on the crystal's structure and ground state.", "The gap in r²SCAN+rVV10 is typically 20 to 30% too narrow, by our tests."], "caution": "Some of these results are doubtful; see the notes after them.", "values": {"conductivity_W_per_m_K": 1.6, "conductivity_by_axis_W_per_m_K": {"a": 2.5, "b": 1.2, "c": 1.1}, "isotopically_pure_conductivity_W_per_m_K": 1.6, "conductivity_in_100_nm_grains_W_per_m_K": 1.2, "conductivity_by_axis_within_one_100_nm_grain_W_per_m_K": {"a": 1.8, "b": 0.95, "c": 0.79}, "frequency_below_which_heat_is_carried_in_100_nm_grains_cm-1": {"50%": 43, "90%": 115}, "percent_of_heat_by_the_lowest_three_branches_in_100_nm_grains": 48, "lattice_thermal_diffusivity_mm2_per_s": 1.2, "isochoric_heat_capacity_MJ_per_m3_K": 1.33, "heat_carriers": {"median_free_path_nm": 19, "median_speed_km_per_s": 1.7, "median_lifetime_ps": 11, "percent_of_heat_capacity_that_carries_half_the_heat": 1.3}, "heat_carriers_along_the_best_direction": {"median_speed_km_per_s": 1.5, "median_lifetime_ps": 11, "percent_of_heat_capacity_that_carries_half_the_heat": 0.79}, "heat_carriers_along_the_worst_direction": {"median_speed_km_per_s": 1.3, "median_lifetime_ps": 11, "percent_of_heat_capacity_that_carries_half_the_heat": 0.55}, "frequency_below_which_heat_is_carried_cm-1": {"50%": 37, "90%": 103}, "percent_of_heat_by_frequency_cm-1": {"0 to 20": 27, "20 to 40": 28, "40 to 60": 20, "60 to 80": 9, "80 to 100": 5, "100 to 120": 5, "120 to 140": 1, "140 to 160": 1, "over 160": 5}, "percent_of_heat_by_branch": {"1": 15, "2": 22, "3": 21, "4": 5, "5": 3, "6": 2, "7 to 42": 32}, "modes_that_carry_the_most_heat": [{"branch": 3, "at": "q = (1/11, 0, 0)", "equivalent_wavevectors": 2, "frequency_cm-1": 19, "speed_km_per_s": 4.0, "lifetime_ps": 110, "percent_of_heat": 6.3}, {"branch": 2, "at": "q = (1/11, 1/5, 0)", "equivalent_wavevectors": 4, "frequency_cm-1": 17, "speed_km_per_s": 2.1, "lifetime_ps": 64, "percent_of_heat": 2.2}, {"branch": 2, "at": "q = (1/11, 0, 1/5)", "equivalent_wavevectors": 4, "frequency_cm-1": 16, "speed_km_per_s": 2.1, "lifetime_ps": 58, "percent_of_heat": 1.9}, {"branch": 3, "at": "q = (1/11, 1/5, 0)", "equivalent_wavevectors": 4, "frequency_cm-1": 26, "speed_km_per_s": 3.3, "lifetime_ps": 22, "percent_of_heat": 1.9}, {"branch": 3, "at": "q = (1/11, 0, 1/5)", "equivalent_wavevectors": 4, "frequency_cm-1": 26, "speed_km_per_s": 3.4, "lifetime_ps": 20, "percent_of_heat": 1.7}, {"branch": 3, "at": "q = (1/11, 1/5, 1/5)", "equivalent_wavevectors": 8, "frequency_cm-1": 30, "speed_km_per_s": 3.1, "lifetime_ps": 12, "percent_of_heat": 1.6}, {"branch": 3, "at": "q = (0, 1/5, 0)", "equivalent_wavevectors": 2, "frequency_cm-1": 19, "speed_km_per_s": 3.1, "lifetime_ps": 34, "percent_of_heat": 1.6}, {"branch": 3, "at": "q = (0, 0, 1/5)", "equivalent_wavevectors": 2, "frequency_cm-1": 19, "speed_km_per_s": 3.2, "lifetime_ps": 32, "percent_of_heat": 1.6}], "heat_capacity_weighted_anharmonic_linewidth_percent_of_frequency": 1.7, "cubic_forces_at_classical_thermal_displacements_percent_of_harmonic": 19, "four_phonon_percent_of_heat_carrying_phonons_scattering": 9, "tunnelling_percent_of_conductivity": 7}, "structure": {"cell": {"a": 6.536, "b": 11.247, "c": 11.407}, "sites": [["Sr", "4a", 0, 0, 0.25], ["Ga", "8l", 0.0121, 0.2629, 0], ["Te", "8k", 0.25, 0.25, 0.3258], ["Se", "8l", 0.228, 0.0843, 0]], "relaxed_in": "r²SCAN+rVV10", "starting_structure": "a calculated one, made by putting other elements into a structure from the Materials Project or the Crystallography Open Database and relaxing it with the learned potential PET-OMat"}, "ground_state": {"method": "r²SCAN+rVV10", "program": "dft", "energy_above_hull_meV_per_atom": 21, "magnetic_order": "none"}, "notes_on_the_results": {"notes": ["The conductivity would be 11% higher without four-phonon scattering, and unchanged in the relaxation-time approximation.", "Our own correction for the longest sound waves, which phono3py's mesh samples poorly, gives 10% of the conductivity.", "The grains' walls are taken to scatter every phonon. The conductivity in grains includes 0.11 W/(m K) of tunnelling, which was calculated again with the walls' scattering added to the modes' widths. The values by axis within one grain include tunnelling.", "Tunnelling isn't calculated again for the mean values without four-phonon scattering and with one isotope of each element, but is held at 0.10 W/(m K).", "By the fitted force constants, the lowest optical mode at Γ is 36 cm⁻¹, moving the atoms mostly along b, with 45% of its kinetic energy on Te, 22% on Se, 16% on Ga and 16% on Sr; and the lowest mode of the waves that double the cell, at q = (0, 0, 1/2), is 21 cm⁻¹, moving the atoms mostly along b, with 42% of its kinetic energy on Te, 23% on Se, 19% on Ga and 16% on Sr. Under 40 cm⁻¹ the fit can be off by tens of cm⁻¹, and can hide a weak instability. A mode can be low because its atoms are heavy, so these shares needn't show which atom is held most loosely.", "A separate calculation of its harmonic spectrum, by frozen waves, found no imaginary mode at its own wavevectors."]}, "run_times": {"this_property": ["Drawing of randomly displaced supercells: 2 s on 4 vCPUs (AMD EPYC).", "r²SCAN+rVV10 single point, 104 runs: from 10 s (42 atoms, 6 k-points) to 36 s (70 atoms, 4 k-points) on 16 vCPUs (AMD EPYC), summing to 37 min.", "r²SCAN DFPT permittivity and Born charges with their ground state (14 atoms, 75 k-points, further k-points of its own for the field's response): 61 s on 16 vCPUs (AMD EPYC).", "phono3py and FourPhonon, phonon Boltzmann transport with three-phonon scattering and randomly sampled four-phonon processes, after a fit of force constants to given forces (14 atoms, 550 three-phonon q-points): 3.7 min on 16 vCPUs (AMD EPYC).", "Together these used 11 vCPU-hours."]}}